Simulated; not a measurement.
{"formula": "BaMo2O3(PO4)(P2O7)", "space_group": "Cc", "property": "surface energy and band edges", "of": {"face": "(1 1 0)", "terminations": ["O, with O at 1.04 Å, P at 1.19 Å and BaO at 1.66 Å beneath it as cut", "O, with O at 0.79 Å, Mo at 0.96 Å and O at 1.57 Å beneath it as cut"]}, "method": {"name": "r²SCAN+U (U = 2.7 eV on Mo) on a slab, with HSE06 for the band edges that are marked so", "program": "dft"}, "notes": ["Those differ slightly, which adds to the error of any difference between the runs, and can by itself fail a check.", "The cut isn't flat, but goes round some atoms.", "The cut breaks 10.0 Ba–O (2.64 to 3.18 Å) and 4.3 Mo–O (1.96 to 2.14 Å) bonds per nm², for the two new faces together.", "The slab's two sides differ, so its energy and stress are their means, and any pair of numbers is in the order of the terminations.", "The slab is bare and stoichiometric. A learned potential (PET-OMat) chose its cut and starting positions, from which r²SCAN+U relaxed it, with its middle held.", "The remaining notes are on the crystal's structure and ground state.", "The gap in r²SCAN+U may be too narrow, but a U on Mo or W can also open a gap in a crystal that is really a metal.", "r²SCAN+U can choose the wrong magnetic order, or give one to a crystal that really has none.", "A U can give moments to a compound with one d electron that really has none, as it does the metal SrVO₃, and VO₂, whose ions really pair."], "caution": "Some of these results are doubtful; see the notes after them.", "values": {"mean_surface_energy_J_per_m2": null, "ionisation_energy_eV": null, "electron_affinity_eV": null}, "structure": {"cell": {"a": 13.123, "b": 9.698, "c": 8.673, "beta": 99.54}, "sites": [["Ba", "4a", -0.0013, 0.0434, -0.0025], ["Mo", "4a", 0.1529, 0.3326, 0.3436], ["Mo", "4a", 0.348, 0.1506, 0.1687], ["P", "4a", 0.0087, 0.4313, 0.0031], ["P", "4a", 0.2207, 0.1146, 0.8079], ["P", "4a", 0.2842, 0.3926, 0.6966], ["O", "4a", 0.0552, 0.3327, 0.1376], ["O", "4a", 0.0812, 0.2284, 0.439], ["O", "4a", 0.0913, 0.4945, 0.9192], ["O", "4a", 0.1135, 0.0629, 0.7481], ["O", "4a", 0.2225, 0.2758, 0.7703], ["O", "4a", 0.2284, 0.4773, 0.2275], ["O", "4a", 0.2327, 0.2062, 0.2717], ["O", "4a", 0.2352, 0.1093, 0.9882], ["O", "4a", 0.2699, 0.3644, 0.5184], ["O", "4a", 0.3095, 0.0498, 0.7436], ["O", "4a", 0.3829, 0.3087, 0.1152], ["O", "4a", 0.3976, 0.394, 0.7585], ["O", "4a", 0.4402, 0.1632, 0.3872], ["O", "4a", 0.4511, 0.046, 0.0705]], "relaxed_in": "r²SCAN+U (U = 2.7 eV on Mo)", "starting_structure": "a calculated one from the Materials Project", "slab": {"atoms": 120, "thickness_A": 23.3, "surface_cell": {"a": 8.16, "b": 8.67, "gamma": 97.7}}}, "ground_state": {"method": "r²SCAN+U", "program": "dft", "energy_above_hull_meV_per_atom": 0, "magnetic_order": "ferromagnetic", "kind_of_order_is_decided_in_this_method": false}, "notes_on_the_results": {"notes": ["The slab, or the cell that it's set against, may not have kept the crystal's state of spins and orbitals, since the slab has under a quarter of that cell's gap. So its figures are unreliable, and none is given as a value.", "In the slab's middle, the orbitals that have a U started from the crystal's own filling. Near its faces they went on from a thinner slab's, which had started from that too. The free atoms were slightly shaken. Some or all of the outer Mo ions ended in another filling than the crystal's. The outer ions' other fillings weren't searched, and one may lie lower.", "The remaining notes are on the crystal's structure and ground state.", "The magnetic order is undecided, since the lowest states are too close to rank with confidence.", "The gap depends on the order: in r²SCAN+U and on the same k-points, another state, with opposed spins and no net moment, has a gap that is 0.20 eV wider."], "on_the_method": {"known_error": "None applies, since it gives no value."}}, "run_times": {"this_property": ["The learned potential PET-OMat, first guess at the structure, which DFT may not use (40 atoms): 15 s on 4 vCPUs (AMD EPYC).", "The learned potential PET-OMat, screening and relaxations of candidate slabs, 4 runs: from 2.1 min (at most 96 atoms, 1 face) to 11 min (at most 200 atoms, 8 faces) on 16 vCPUs (Intel Xeon), summing to 22 min.", "r²SCAN+U single point, 12 runs (spin-polarised): from 27 s (40 atoms, 3×3×3 k-mesh) to 61 min (120 atoms, 49 k-points, cell with vacuum) on 16 vCPUs, summing to 2.2 h.", "r²SCAN+U single point, 5 runs (120 atoms, 49 k-points, spin-polarised, cell with vacuum): 8.9 to 33 min each on 32 vCPUs (AMD EPYC), summing to 88 min.", "r²SCAN+U single point, unfinished (240 atoms, 24 k-points, spin-polarised, cell with vacuum): 2.1 h on 32 vCPUs (Intel Xeon).", "r²SCAN+U single point, 3 runs (9 k-points, spin-polarised, cell with vacuum): from 4.8 min (80 atoms) to 51 min (120 atoms) on 16 vCPUs (AMD EPYC), summing to 97 min.", "r²SCAN+U single point, 3 runs (spin-polarised, cell with vacuum): from 17 min (80 atoms, 49 k-points) to 2.3 h (120 atoms, 9 k-points) on 32 vCPUs, summing to 3.3 h.", "r²SCAN+U relaxation in a fixed cell, 7 runs (spin-polarised): from 75 s (40 atoms, 3×3×3 k-mesh, 8 steps) to 10 min (40 atoms, 392 k-points, 9 steps) on 16 vCPUs (AMD EPYC), summing to 38 min.", "r²SCAN+U relaxation in a fixed cell, 3 runs (spin-polarised): from 6.3 min (40 atoms, 441 k-points, 9 steps) to 36 min (120 atoms, 25 k-points, cell with vacuum, 27 steps) on 32 vCPUs (AMD EPYC), summing to 64 min.", "r²SCAN+U single point with band energies (120 atoms, 49 k-points, bands at 20 k-points, spin-polarised, cell with vacuum): 12 min on 32 vCPUs (AMD EPYC).", "r²SCAN+U single point with band energies (40 atoms, 18 k-points, bands at 1 k-point, spin-polarised): 16 s on 16 vCPUs (AMD EPYC).", "HSE06 single point with band energies (40 atoms, 18 k-points, bands at 2 k-points, spin-polarised): 2.5 min on 16 vCPUs (AMD EPYC).", "PBEsol+U single point, 2 runs (40 atoms, 9 k-points, spin-polarised): 28 to 43 s each on 4 vCPUs (AMD EPYC).", "PBEsol+U search for the lowest filling of the orbitals (40 atoms, 9 k-points, spin-polarised, light settings): 2.4 min on 4 vCPUs (AMD EPYC).", "HSE06 single point with band energies (40 atoms, 18 k-points, bands at 2 k-points, spin-polarised): 6.1 min on 32 vCPUs (AMD EPYC).", "HSE06 single point, 2 runs (80 atoms, 9 k-points, spin-polarised, cell with vacuum): 3.1 to 4.7 h each on 32 vCPUs (AMD EPYC).", "r²SCAN+U relaxation in a fixed cell, 3 runs (80 atoms, 4 k-points, spin-polarised, cell with vacuum): from 27 min (15 steps) to 38 min (16 steps) on 16 vCPUs (AMD EPYC), summing to 1.7 h.", "r²SCAN+U relaxation in a fixed cell, 2 runs (25 k-points, spin-polarised, cell with vacuum): 25 min (80 atoms, 4 steps) and 4.3 h (120 atoms, 15 steps) on 32 vCPUs.", "r²SCAN+U relaxation in a fixed cell, unconverged (80 atoms, 4 k-points, spin-polarised, cell with vacuum, 50 steps): 96 min on 16 vCPUs (AMD EPYC).", "r²SCAN+U single point, with its SCF unconverged (120 atoms, 9 k-points, spin-polarised, cell with vacuum): 50 min on 16 vCPUs (AMD EPYC).", "Together these used 808 vCPU-hours.", "These runs were for 5 cuts of its faces together."]}}